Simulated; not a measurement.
{"formula": "Eu2CoAl4Ge2", "space_group": "I4/mmm", "property": "relaxed structure and formation energy", "method": {"name": "r²SCAN", "program": "dft", "known_error": "On alloys and other crystals with few anions or none in our tests, it missed measured formation enthalpies by 0.05 eV per atom and volumes by 1.5% on average. Its competing phases and elements may have used any of our builds. Put on one zero, their energies agreed within 0.13 meV per atom in nine of ten, but about one magnetic run in fifty ended in another state."}, "notes": ["A learned potential took the relaxation's first steps, and DFT finished it. No distortion of lower symmetry was looked for, except any that an order of spins or orbitals brings, so the crystal may be unstable against one.", "The hull is built from a list of measured and predicted phases of these elements, in the same method. Most of those were relaxed by a learned potential and then loosely by DFT, which in a few left the potential's cell as it was.", "In our tests the cohesive energies of 22 transition metals missed by 0.4 eV per atom on average, and a compound carries its elements' errors in proportion.", "The states at the Fermi level are averaged over about 0.1 eV.", "Our list of phases has no other structure of this formula, so none was compared.", "r²SCAN can choose the wrong magnetic order in a metal."], "values": {"formation_energy_eV_per_atom": -0.591, "energy_above_hull_meV_per_atom": 0, "cohesive_energy_eV_per_atom": 4.06, "band_gap_eV": 0.0, "states_at_fermi_level_per_eV_per_atom": 0.54, "unenhanced_sommerfeld_coefficient_mJ_per_K2_per_mol_of_atoms": 1.26, "density_g_per_cm3": 5.84, "volume_Å3_per_atom": 19.45, "magnetic_order": "antiferromagnetic", "kind_of_order_is_decided_in_this_method": true, "net_moment_μB_per_formula_unit": 0.0, "dimensions_of_bonding": 3, "is_polar": false, "nearest_neighbours_Å": {"Co–Al": 2.45, "Al–Ge": 2.74, "Eu–Ge": 3.02}, "neighbours": {"Eu": "5 Ge (4 at 3.02 and 1 at 3.30 Å) and 4 Al at 3.21 Å", "Co": "8 Al at 2.45 Å [cube]", "Al": "2 Co at 2.45 Å, 5 Al (1 at 2.58 and 4 at 2.94 Å), 2 Ge at 2.74 Å and 2 Eu at 3.21 Å", "Ge": "4 Al at 2.74 Å and 5 Eu (4 at 3.02 and 1 at 3.30 Å)"}, "shortest_distances_of_other_pairs_Å": {"Eu–Co": 3.73, "Eu–Eu": 3.95}, "lowest_mixture_of_other_formulas": [{"formula": "EuAlGe", "space_group": "P6_3/mmc", "share_of_atoms": 0.667, "formation_energy_eV_per_atom": -0.64, "structure_is_by_analogy": true}, {"formula": "Co2Al5", "space_group": "P6_3/mmc", "share_of_atoms": 0.259, "formation_energy_eV_per_atom": -0.408, "structure_is_from": "the Materials Project"}, {"formula": "CoAl", "space_group": "Pm-3m", "share_of_atoms": 0.074, "formation_energy_eV_per_atom": -0.537, "structure_is_from": "the Materials Project"}], "energy_above_that_mixture_meV_per_atom": -18}, "structure": {"cell": {"a": 4.163, "c": 20.206}, "sites": [["Eu", "4e", 0, 0, 0.1847], ["Co", "2a", 0, 0, 0], ["Al", "8g", 0, 0.5, 0.0638], ["Ge", "4e", 0, 0, 0.3482]], "relaxed_in": "r²SCAN", "before_relaxation": {"source": "a calculated one, made by putting other elements into a structure from the Materials Project or the Crystallography Open Database and relaxing it with the learned potential PET-OMat", "space_group": "I4/mmm", "cell": {"a": 4.184, "c": 20.396}, "sites": [["Eu", "4e", 0, 0, 0.1838], ["Co", "2a", 0, 0, 0], ["Al", "8g", 0, 0.5, 0.0639], ["Ge", "4e", 0, 0, 0.3476]]}}, "notes_on_the_results": {"notes": ["The formation energy is relative to distorted bcc Eu (antiferromagnetic in r²SCAN), ferromagnetic fcc Co (lower in r²SCAN than its usual form), fcc Al and diamond Ge.", "The relaxed crystal is itself among the listed phases, one built by analogy with a form of Gd₂CoAl₄Ge₂.", "r²SCAN puts Eu's filled 4f levels too high, which narrows the gap of a compound of divalent Eu or closes it, and its volume can be 5% too small. It also binds trivalent Eu too weakly, by about 0.6 eV for each Eu atom beyond its usual error, in our test against measurement. r²SCAN puts the magnetic metals Cr, Fe and Co too low in energy beside many of their compounds, so one that has been made can seem unstable, most of all where that element is among its competing phases. In our tests, the formation energies of CoSb, Co₂P, Zr₂Co, HfCo₂, FeGe, FeSi and Cr₃Si lay about 0.1 to 0.2 eV per atom above measured ones, but those of Pt's alloys with Cr or Fe (CrPt₃, FePt, FePt₃ and Fe₃Pt) lay about as far below."]}, "run_times": {"relaxation_and_ground_state": ["The learned potential PET-OMat, first guess at the structure, which DFT may not use (9 atoms): 9 s on 4 vCPUs (AMD EPYC).", "r²SCAN single point, 6 runs (spin-polarised): from 16 s (9 atoms, 64 k-points) to 32 s (18 atoms, 100 k-points, light settings) on 4 vCPUs (Intel Xeon), summing to 2.1 min.", "r²SCAN single point, 6 runs (spin-polarised): from 10 s (18 atoms, 100 k-points, light settings) to 29 s (18 atoms, 288 k-points) on 16 vCPUs (Intel Xeon), summing to 91 s.", "r²SCAN relaxation (9 atoms, 243 k-points, spin-polarised, 5 steps): 7 s on 16 vCPUs (AMD EPYC).", "r²SCAN single point with band energies (18 atoms, 288 k-points, bands at 77 k-points, spin-polarised): 26 s on 16 vCPUs (AMD EPYC).", "Together these used 42 vCPU-minutes."]}}